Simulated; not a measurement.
{"property": "adsorption energy", "adsorbate": "MeNH2", "adsorbate_name": "methylamine", "adsorbate_formula": "CH5N", "surface": "bare Rh(111)", "series": ["Adsorption of ammonia and the methylamines on bare Rh(111), changing the number of methyl groups", "Adsorption of ammonia and the primary amines, RNH2, on bare Rh(111), changing the group R", "Adsorption of MeNH2 on the close-packed faces of bare metals, changing the metal"], "definition": "The energy of the slab with one adsorbate, less those of the relaxed clean slab and the free adsorbate, so that a negative one means binding. It has no zero-point, thermal or spin–orbit term.", "method": "Plane-wave PAW DFT, with a dipole correction and Gaussian smearing of 0.2 eV, extrapolated to none. r²SCAN+rVV10 relaxed the slabs at a cutoff of 570 eV with a shifted 2×2 mesh, and their energies are single points with a Γ-centred 3×3 mesh. rev-vdW-DF2, vdW-DF2 and RPBE each relaxed the lowest structure and its references again, with no search of its own (so a looser form may be lower in it) and with the slab scaled to its own lattice, at 510 eV (570 for vdW-DF2). The free adsorbate is in a box, at Γ with 0.01 eV of smearing. The DFT code's cutoffs are the middle of a smooth edge, and its single points have its search for lower electronic states. The slab's runs have no spin, though r²SCAN+rVV10 would lower the clean one's free energy at this smearing by 0.10 eV by making it magnetic, which is probably an artefact.", "slab": "The slab was cut from the bulk crystal, with 4 atomic layers. The lowest 2 are held at the bulk's places. Its cell has 64 Rh, and one adsorbate on one side, which is 1.01 per nm².", "search": "The learned potential PET-MAD with D3 and another learned potential proposed poses from 240 starts and 48 further moves. DFT took a few steps in 6 trials, and went on to relax 2. The search was for the whole molecule, and didn't look for its reactions, whose products may lie much lower. Starts were put in contact, so a barrier may lie between the gas and a structure here.", "known_errors": "Against 16 measured energies of NH₃ and small organic molecules on Cu, Ag, Au and Pt, r²SCAN+rVV10 failed our check. It missed them by 0.22 eV on average (31% of their mean), always binding too strongly, and changes between like cases by 0.22 eV (42%). The other methods' errors in the energies were 11% in rev-vdW-DF2, 34% in vdW-DF2 and 55% in RPBE (4 cases). Against the RPA on its own structures, on Cu, Ru, Mo and TiN, r²SCAN+rVV10 bound molecules more strongly by 0.42 eV on average (44%, in 38 cases), and atoms and radicals by 0.45 eV (12%, in 17). rev-vdW-DF2 did so by 21% and 13%. In 70 random cases, two searches that were at least as thorough as this one differed by over 0.05 eV in five (by up to 1.2 eV, or about 50%), and in a sixth only one of them found a minimum with the molecule whole. So a lower structure is missed in a few per cent or more. In 25 cases, 1.3 to 2 times the area moved the energy by 0.02 eV on average (1%), and 0.19 at most. On ten metallic faces two more held layers moved CO's and O's energies by 0.06 eV on average (2%), and by 0.13 at most.", "adsorption_energy_eV": {"r²SCAN+rVV10": -1.5, "rev-vdW-DF2": -1.34, "vdW-DF2": -1.03, "RPBE": -0.64}, "agreement": "The 4 functionals agree on the sign. They span 0.86 eV, or 57% of r²SCAN+rVV10's value.", "log10_of_the_desorption_rate_per_s": {"about": "Only an estimate, which takes the binding energy for the barrier. Its prefactor of 1e15 per second is assumed, and could be off by two or three powers of ten. Each 0.1 eV of error in the energy is about another, and r²SCAN+rVV10 mostly binds too strongly, so the true rate is probably higher, and may lie outside the range. A reaction may come first.", "150 °C": {"r²SCAN+rVV10": -3, "range_over_the_functionals": [-3, 7]}, "300 °C": {"r²SCAN+rVV10": 2, "range_over_the_functionals": [2, 9]}}, "in_r²SCAN+rVV10": {"geometry": {"about": "A bond here is a distance within 0.4 Å of the sum of two covalent radii, or 0.3 Å with H.", "binding": "Its N is bonded to 1 Rh of the surface.", "bonds_to_the_surface": {"adsorbate N (which had bonds to 1 C and 2 H) to surface Rh": {"ang": [2.13], "bond_index_ICOBI": [0.38]}}, "height_of_its_lowest_N_over_the_outermost_Rh_ang": 2.24, "its_most_changed_bonds_free_and_adsorbed_ang": {"C–N": [[1.462, 1.476]], "N–H": [[1.012, 1.017], [1.012, 1.017]], "C–H": [[1.098, 1.094], [1.09, 1.091], [1.09, 1.091]]}, "angles_free_and_adsorbed_deg": {"at its bonded N": [[106.2, 110.2, 110.2], [106.8, 110.4, 110.4]]}, "largest_move_in_the_slab_but_for_H_ang": {"Rh": 0.12}, "shortest_distance_to_its_periodic_images_ang": 7.78}, "parts_of_the_energy_eV": {"straining_the_slab": 0.07, "straining_the_adsorbate": 0.02, "joining_the_two_in_those_shapes": -1.59}, "rVV10's_term_within_the_whole_eV": -0.29, "bader_charges_e": {"net_on_the_adsorbate's_atoms": 0.18, "at_its_closest_bonds_before_and_after": {"adsorbate N (which had bonds to 1 C and 2 H)": [-1.03, -1.03], "surface Rh": [-0.06, 0.12]}}, "dipole_of_the_free_adsorbate_debye": 1.31, "work_function_clean_and_covered_eV": [5.23, 4.18], "d_band_centre_of_the_clean_site_from_the_fermi_level_eV": {"Rh": -1.91}, "structure": {"about": "In Å, from the slab's nearest atom, with z along the outward normal.", "cell_ang": [[10.714, 0.0, 0.0], [-5.357, 9.279, 0.0], [0.0, 0.0, 23.0]], "adsorbate": ["C 0.06 -1.18 2.89", "N -0.02 0.08 2.13", "H 0.05 -0.99 3.96", "H -0.79 -1.81 2.61", "H 0.98 -1.70 2.61", "H 0.76 0.69 2.37", "H -0.87 0.58 2.36"], "nearest_atoms_of_the_slab": ["Rh 0.00 0.00 0.00", "Rh 1.35 -2.33 -0.12", "Rh -1.35 -2.32 -0.13", "Rh 1.34 2.34 -0.13", "Rh -1.35 2.34 -0.12", "Rh -2.70 0.00 -0.12", "Rh 2.70 0.00 -0.12", "Rh 0.00 -4.63 -0.12", "Rh 4.02 -2.31 -0.12", "Rh -4.02 -2.31 -0.12"]}}, "as_the_other_functionals_relaxed_it": {"rev-vdW-DF2": {"lattice_longer_by_percent": 0.6, "bond_from_its_N_to_Rh_ang": 2.14}, "vdW-DF2": {"lattice_longer_by_percent": 4.3, "bond_from_its_N_to_Rh_ang": 2.23}, "RPBE": {"lattice_longer_by_percent": 1.7, "bond_from_its_N_to_Rh_ang": 2.2}}, "orbital_levels_from_the_vacuum_eV": {"about": "An empty level within 1.2 eV of the vacuum is left out.", "r²SCAN+rVV10": {"free_adsorbate": {"highest_filled": -5.67}}}, "runs_below": "They are those on the slab with its adsorbate, and any that ran out of memory. The references' had like inputs, and are left out with their warnings. The first steps were stopped after six on purpose, which the DFT code can call a failure.", "run_times": ["relaxations with a learned potential, and not DFT (71 atoms): 21 s on one shared H100.", "search for poses with the learned potential PET-MAD-S 1.6.0 and D3 (71 atoms): 853 s on 16 vCPUs (AMD EPYC).", "r²SCAN+rVV10 first steps from several poses in the DFT code, 2 runs (71 atoms): 383 to 2,666 s each on 8 vCPUs (AMD EPYC, Intel Xeon).", "r²SCAN+rVV10 relaxation (71 atoms): 638 s on 8 vCPUs (AMD EPYC).", "r²SCAN+rVV10 single point (71 atoms): 1,127 s on 8 vCPUs (Intel Xeon).", "rev-vdW-DF2 relaxation (71 atoms): 80 s on 8 vCPUs (AMD EPYC).", "rev-vdW-DF2 single point (71 atoms): 234 s on 8 vCPUs (Intel Xeon).", "vdW-DF2 relaxation (71 atoms): 350 s on 8 vCPUs (Intel Xeon).", "vdW-DF2 single point (71 atoms): 134 s on 8 vCPUs (Intel Xeon).", "RPBE relaxation (71 atoms): 439 s on 8 vCPUs (AMD EPYC).", "RPBE single point (71 atoms): 105 s on 8 vCPUs (AMD EPYC)."]}